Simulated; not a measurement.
{"formula": "CaGa3(BO3)4", "space_group": "R32", "property": "magnetic moments under pressure", "method": {"name": "r²SCAN, from cells of slightly less and more volume with the shape and atoms relaxed, at 0 K", "program": "dft", "known_error": "In our tests of r²SCAN on three strongly magnetic metals, the net moment's fall with pressure was within 12% of the measured one in two of them, but three times too small in YFe₂, and in 29 crystals whose d ln m/d ln V was 1 or more, another meta-GGA found no magnetic order in half, and typically differed by a factor of two in the rest."}, "notes": ["The remaining notes are on the crystal's structure and ground state.", "Without a U, r²SCAN can turn an insulating oxide or halide with moments into a metal.", "r²SCAN can give a metal moments that are too large, or that the real one lacks, and can choose the wrong order."], "caution": "The crystal's structure or ground state is in some doubt; see the notes after the results.", "values": {"log_moment_slope_with_log_volume": 0.18, "hydrostatic_bulk_modulus_GPa": 165}, "structure": {"cell": {"a": 9.446, "c": 7.543}, "sites": [["Ca", "3a", 0, 0, 0], ["Ga", "9d", 0.5528, 0, 0], ["B", "3b", 0, 0, 0.5], ["B", "9e", 0.4439, 0, 0.5], ["O", "9e", 0.5904, 0, 0.5], ["O", "9e", 0.8548, 0, 0.5], ["O", "18f", 0.0292, 0.2162, 0.1884]], "relaxed_in": "r²SCAN", "starting_structure": "a calculated one from the Alexandria database"}, "ground_state": {"method": "r²SCAN", "program": "dft", "energy_above_hull_meV_per_atom": 62, "magnetic_order": "ferromagnetic", "kind_of_order_is_decided_in_this_method": false}, "notes_on_the_results": {"notes": ["With 2% less and more volume (steps of 0.02 in ln V), and the shape and atoms relaxed, in the same magnetic order, the pressure changes by +3.45 and −3.16 GPa, which is a bulk modulus of 165 GPa. Each 1% of volume changes a by 0.21% and c by 0.59%.", "The integral of the spin density's size, which is 0.06 μB per atom, changes by −0.35% when squeezed and by +0.36% when stretched, so d ln m/d ln V is 0.18. The net moment doesn't change.", "The remaining notes are on the crystal's structure and ground state.", "The magnetic order is undecided, since a rougher run with opposed spins, which are slight within the atomic spheres, ended near or below parallel spins and wasn't followed up.", "The ground state's Fermi level lies about 0.2 eV below a gap of about 5.4 eV, with 1 hole between them for every 20 atoms. A functional without exact exchange, or a high symmetry, can spread out a carrier that the real crystal traps."]}, "run_times": {"this_property": ["r²SCAN relaxation in a fixed cell, 5 runs (20 atoms, 8×8×8 k-mesh, spin-polarised): from 39 s to 72 s (both of those: 2 steps) on 16 vCPUs (Intel Xeon), summing to 4.7 min."]}}